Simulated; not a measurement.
{"property": "hyperfine couplings of a paramagnetic defect, as ESR and ENDOR would see them", "host": "monoclinic HfO₂", "formula": "HfO2", "defect": "C on a site of O next to Lu on a site of Hf", "symbol": "C_O–Lu_Hf", "charge": 2, "spin_S": "1/2", "lies_on": "site 2 of O's 2 kinds (3 Hf at a mean 2.08 Å in the crystal)", "method": "Every coupling is calculated by DFT, and not measured, in the plane-wave PAW program VASP 6.6.1 (a patched build), with the tensors as in Szász, Hornos, Marsman and Gali (Phys. Rev. B 88, 075202). Each is under its method's name: the screened hybrid HSE06; DD-PBE0, an unscreened hybrid with a share of 1/ε∞ = 0.22 of exact exchange (with ε∞ from r²SCAN in our DFT code); the meta-GGA r²SCAN; or the GGA PBEsol. With less exact exchange a trapped carrier tends to spread further. The cell has 144 sites, on r²SCAN's lattice from our DFT code, with the Γ point alone, a cutoff of 400 eV and the PAW files C, Hf_sv, Lu and O. The starting structure and the spin came from an earlier search over sites, shapes and spins, in r²SCAN and HSE06 in our DFT code. HSE06 relaxed it at that spin, aiming at forces under 0.05 eV/Å. Each method was then made self-consistent at that one structure and spin, from HSE06's orbitals. The contact term includes VASP's perturbative term for the core's polarisation at C and O, which VASP finds with a GGA's potential in every method. It leaves out the frozen core's polarisation at Hf and Lu. No quadrupole coupling is given for Lu and Hf, as the field gradient there depends too much on the PAW file or on spin–orbit coupling. The calculation is scalar-relativistic, with no spin–orbit coupling, and so has no g shift and no orbital term. It has no vibrations either. Nuclear spins, moments and abundances are from EasySpin's table, after Stone (IAEA INDC(NDS)-0658 and 0650).", "lab_check": "For nuclei other than transition-metal guests' own, the method passed its check against 73 measured couplings of 45 centres: HSE06's median error in a coupling's size was 7%, with 65 within 30%. DD-PBE0's was 7%, r²SCAN's 10% and PBEsol's 19%. HSE06's median error in 16 measured quadrupole couplings' sizes was 8%, and 58 of 71 centres had the point group of their source's model. Signs weren't checked, and many of the measured values were read from abstracts or from others' tables. Another 8 measured centres have no finished calculation.", "known_error": "In tests in HSE06 on a few centres, the largest coupling of the atom with the most spin changed by up to 7% in a cell twice as large (5 centres, in SiC, AlN, Si₃N₄ and HfO₂), by up to 3% with a higher cutoff and finer grids (9 centres), and by under 1% when relaxed further (10). In the first two of those tests, weaker couplings changed by up to 11% and 6%. All of those were at the Γ point. For five more centres in smaller cells of InGaZnO₄, In₂O₃ and ZnO, three of them at a mean-value point, the higher cutoff and finer grids changed none by over 4%. In narrower gaps the spin reaches further, and the errors are larger: for Se⁺ in Si, in PBEsol, 512 sites on a mesh changed the nearest Si's coupling by about 20%, and a weaker one by over a factor of two. Each PAW file was tested on a few small radicals or free ions, against all-electron X2C in PySCF in the same functional, with the coupling's operator by our own code. Each isotope below has VASP's error in a for the worst test with s-like spin, and for the worst with pure p or d spin, whose a comes from polarisation alone, where there was such a test. Those errors are percentages of the all-electron HSE06 value, and a positive one lies on the side away from zero. With p or d spin, much of r²SCAN's and PBEsol's difference from HSE06 in a is this error in the core's treatment, so b and the atoms' spins compare the functionals more fairly. The field gradients weren't tested in that way. Quadrupole couplings of B, Zn, Ga, Ge and In may be somewhat off. Searching 61 defects again, with three times the random moves, found a lower state at 7 of their 183 stable charges (4%).", "definitions": "Couplings are for H = S·A·I, with the state's whole spin S, and include the sign of the isotope's magnetic moment. The isotropic part a is the contact term. The axial part b is half of the dipolar principal value of largest size, so an axial tensor has a + 2b along its axis and a − b across it. At g = 2, 28.0 MHz splits a line by 1 mT. Vzz is the electric field gradient's principal value of largest size, and η is |Vxx − Vyy|/|Vzz|. In the methods other than HSE06, b and Vzz are from the principal values whose axes lie nearest to HSE06's. An atom's spin is the net spin, in electrons, of all the space that is nearer to it than to any other atom, so a vacancy's is shared among its neighbours. The parts by angular momentum are those within its PAW sphere, which misses much of a diffuse orbital and can take in some of a neighbour's. Places are in Å from the defect's middle. They and the axes are in the Cartesian frame of the primitive cell below. A small v is a vacancy.", "structure_in_HSE06": {"in_words": "One Lu lies on a 7-fold site of Hf, with 6 O at 2.13 to 2.28 Å and 1 C at 2.65 Å. One C lies between the sites, with 2 O at 1.37 to 1.41 Å, 2 Hf at 2.30 to 2.50 Å and 1 Lu at 2.65 Å. A 3-fold site of O is empty, 2.21 Å from the Lu and 1.07 Å from the C. Those two atoms are 2.65 Å apart. Of the host's other atoms, these have drawn apart: Hf–O from 2.14 to 3.14 Å.", "atoms_as_element_x_y_z_spin": ["Lu -0.70 0.81 -1.17 0.00", "C 0.60 -0.86 0.43 0.54", "O 0.59 -1.04 -0.93 0.12", "O 0.79 -2.04 1.19 0.09", "O 1.18 1.73 -0.82 0.00", "O -1.36 2.22 -2.65 0.00", "Hf 1.95 1.16 1.01 0.05", "O -1.78 2.29 0.06 0.00", "Hf -1.34 -1.49 1.49 0.10", "O -1.63 -0.42 -2.81 0.00", "O -2.24 -0.43 -0.08 0.01", "O 3.04 -0.44 -0.18 0.02", "O -0.32 -0.75 3.18 0.00", "O 0.60 2.50 1.74 0.00", "O 2.52 -0.31 2.44 0.01", "Hf 2.40 -1.97 -1.56 0.01"]}, "spin_on_all_atoms_by_element": {"HSE06": {"C": 0.54, "Hf": 0.17, "Lu": 0.0, "O": 0.29}, "DD-PBE0": {"C": 0.54, "Hf": 0.17, "Lu": 0.0, "O": 0.29}, "r²SCAN": {"C": 0.54, "Hf": 0.17, "Lu": 0.0, "O": 0.29}, "PBEsol": {"C": 0.49, "Hf": 0.18, "Lu": 0.0, "O": 0.33}}, "isotopes": {"¹³C": {"I": "1/2", "γ/2π_MHz/T": 10.708, "natural_abundance_percent": 1.07, "tests_on_radicals": {"with s-like spin": {"all_electron_a_in_HSE06_MHz": 288, "VASP's_error_percent": {"HSE06": 1, "r²SCAN": 9, "PBEsol": 5}}, "with pure p spin": {"all_electron_a_in_HSE06_MHz": 83.2, "VASP's_error_percent": {"HSE06": 5, "r²SCAN": 40, "PBEsol": 19}}, "VASP's_error_in_b_in_HSE06_percent": 3}}, "¹⁷⁵Lu": {"I": "7/2", "γ/2π_MHz/T": 4.862, "Q_barn": 3.49, "natural_abundance_percent": 97.41, "tests_on_radicals": {"with pure d spin": "none", "with s-like spin": {"all_electron_a_in_HSE06_MHz": 5765, "VASP's_error_percent": {"HSE06": 9, "r²SCAN": 11, "PBEsol": 10}}, "VASP's_error_in_b_in_HSE06_percent": 13}}, "¹⁷⁷Hf": {"I": "7/2", "γ/2π_MHz/T": 1.728, "Q_barn": 3.37, "natural_abundance_percent": 18.6, "tests_on_radicals": {"with pure d spin": "none", "with s-like spin": {"all_electron_a_in_HSE06_MHz": 511, "VASP's_error_percent": {"HSE06": 10, "r²SCAN": 10, "PBEsol": 12}}, "VASP's_error_in_b_in_HSE06_percent": -7}}, "¹⁷O": {"I": "5/2", "γ/2π_MHz/T": -5.774, "Q_barn": -0.0256, "natural_abundance_percent": 0.038, "tests_on_radicals": {"with s-like spin": {"all_electron_a_in_HSE06_MHz": -275, "VASP's_error_percent": {"HSE06": 3, "r²SCAN": 15, "PBEsol": 6}}, "with pure p spin": {"all_electron_a_in_HSE06_MHz": -58.8, "VASP's_error_percent": {"HSE06": 5, "r²SCAN": 69, "PBEsol": 19}}, "VASP's_error_in_b_in_HSE06_percent": 2}}}, "about_the_shells": "No symmetry was imposed on the runs. The approximate point group has those of the crystal's operations that keep the nearby atoms within 0.07 Å (0.2 Å in a flexible network, if its bonds match), and the main spins and their couplings within 15%, in HSE06 or on a mesh if one was run. Spins and tensors are averaged over it, since the supercell and its k-point often have less symmetry than the defect. Where they split like nuclei by more than that, the group found is too low. A shell is the nuclei of one element that lie about as far from the defect's middle and whose principal values match within about 5% of the largest, by symmetry or by chance. Its values are their mean, and its place, neighbours and axis are those of one of them. Only the defect's own atoms, those with the most spin and the most strongly coupled are given, and none that lies nearly as close to the defect's image in the next cell. The values are for one frozen structure, whose spin can be gathered on fewer atoms than ESR finds. A real centre that hops or tunnels between like distortions shows their average, and one on another of the host's sites may differ.", "approximate_point_group": "C1", "shells": [{"nucleus": "¹³C", "count": 1, "role": "the defect's own and the one with the most spin in HSE06", "place_Å": "0.60 -0.86 0.43", "neighbours": "2 O at 1.37 to 1.41 Å, 2 Hf at 2.30 to 2.50 Å and 1 Lu at 2.65 Å", "spin_on_each_atom": {"HSE06": 0.541, "DD-PBE0": 0.537, "r²SCAN": 0.537, "PBEsol": 0.487}, "spin_in_its_sphere_in_HSE06": {"s": 0.021, "p": 0.294}, "isotropic_a_MHz": {"HSE06": 82.1, "DD-PBE0": 79.4, "r²SCAN": 130, "PBEsol": 61.7}, "core's_part_of_a_in_HSE06_MHz": -65.7, "axial_b_MHz": {"HSE06": 59.3, "DD-PBE0": 58.9, "r²SCAN": 61.7, "PBEsol": 52.0}, "principal_values_in_HSE06_MHz": [201, 24.3, 21.3], "axis_of_b_in_HSE06": "0.96 0.26 0.03"}, {"nucleus": "¹⁷⁵Lu", "count": 1, "role": "the defect's own", "place_Å": "-0.70 0.81 -1.17", "from_the_nearest_atom_with_the_most_spin_Å": 2.65, "neighbours": "6 O at 2.13 to 2.28 Å and 1 C at 2.65 Å", "spin_on_each_atom": {"HSE06": 0.0, "DD-PBE0": 0.0, "r²SCAN": 0.0, "PBEsol": 0.002}, "spin_in_its_sphere_in_HSE06": {"d": -0.001, "f": 0.001}, "isotropic_a_MHz": {"HSE06": -11.6, "DD-PBE0": -11.1, "r²SCAN": -11.2, "PBEsol": -8.0}, "axial_b_MHz": {"HSE06": 1.46, "DD-PBE0": 1.47, "r²SCAN": 1.53, "PBEsol": 1.56}, "principal_values_in_HSE06_MHz": [-13.9, -12.2, -8.66], "axis_of_b_in_HSE06": "0.65 0.58 0.49"}, {"nucleus": "¹⁷⁷Hf", "count": 1, "place_Å": "1.95 1.16 1.01", "from_the_nearest_atom_with_the_most_spin_Å": 2.5, "neighbours": "6 O at 2.03 to 2.28 Å and 1 C at 2.50 Å", "spin_on_each_atom": {"HSE06": 0.052, "DD-PBE0": 0.052, "r²SCAN": 0.051, "PBEsol": 0.056}, "spin_in_its_sphere_in_HSE06": {"s": 0.002, "p": 0.004, "d": 0.038}, "isotropic_a_MHz": {"HSE06": 63.5, "DD-PBE0": 63.6, "r²SCAN": 58.1, "PBEsol": 63.4}, "axial_b_MHz": {"HSE06": 6.59, "DD-PBE0": 6.64, "r²SCAN": 6.09, "PBEsol": 6.58}, "principal_values_in_HSE06_MHz": [76.7, 57.0, 56.9], "axis_of_b_in_HSE06": "0.60 0.75 0.28"}, {"nucleus": "¹⁷⁷Hf", "count": 1, "place_Å": "-1.34 -1.49 1.49", "from_the_nearest_atom_with_the_most_spin_Å": 2.3, "neighbours": "6 O at 2.06 to 2.22 Å and 1 C at 2.30 Å", "spin_on_each_atom": {"HSE06": 0.097, "DD-PBE0": 0.097, "r²SCAN": 0.096, "PBEsol": 0.099}, "spin_in_its_sphere_in_HSE06": {"s": 0.001, "p": 0.006, "d": 0.082}, "isotropic_a_MHz": {"HSE06": 39.0, "DD-PBE0": 38.8, "r²SCAN": 36.4, "PBEsol": 32.1}, "axial_b_MHz": {"HSE06": 11.7, "DD-PBE0": 11.8, "r²SCAN": 11.2, "PBEsol": 11.1}, "principal_values_in_HSE06_MHz": [62.4, 30.0, 24.5], "axis_of_b_in_HSE06": "0.36 0.71 -0.61"}, {"nucleus": "¹⁷O", "count": 1, "place_Å": "0.59 -1.04 -0.93", "from_the_nearest_atom_with_the_most_spin_Å": 1.37, "neighbours": "1 C at 1.37 Å, 1 Hf at 2.13 Å and 1 Lu at 2.28 Å", "spin_on_each_atom": {"HSE06": 0.121, "DD-PBE0": 0.122, "r²SCAN": 0.118, "PBEsol": 0.128}, "spin_in_its_sphere_in_HSE06": {"s": 0.002, "p": 0.09}, "isotropic_a_MHz": {"HSE06": -14.2, "DD-PBE0": -13.3, "r²SCAN": -23.3, "PBEsol": -5.84}, "core's_part_of_a_in_HSE06_MHz": 16.5, "axial_b_MHz": {"HSE06": -21.4, "DD-PBE0": -21.4, "r²SCAN": -20.3, "PBEsol": -20.9}, "principal_values_in_HSE06_MHz": [-57.0, 8.02, 6.27], "axis_of_b_in_HSE06": "0.94 0.35 0.06", "quadrupole_coupling_eQVzz/h_MHz": {"HSE06": -7.67, "DD-PBE0": -7.64, "r²SCAN": -7.65, "PBEsol": -7.07}, "η_in_HSE06": 0.5}, {"nucleus": "¹⁷O", "count": 1, "place_Å": "0.79 -2.04 1.19", "from_the_nearest_atom_with_the_most_spin_Å": 1.41, "neighbours": "1 C at 1.41 Å and 3 Hf at 2.22 to 2.53 Å", "spin_on_each_atom": {"HSE06": 0.087, "DD-PBE0": 0.088, "r²SCAN": 0.086, "PBEsol": 0.092}, "spin_in_its_sphere_in_HSE06": {"s": 0.001, "p": 0.055}, "isotropic_a_MHz": {"HSE06": -9.38, "DD-PBE0": -8.79, "r²SCAN": -18.1, "PBEsol": -3.47}, "core's_part_of_a_in_HSE06_MHz": 10.3, "axial_b_MHz": {"HSE06": -14.3, "DD-PBE0": -14.3, "r²SCAN": -13.6, "PBEsol": -14.0}, "principal_values_in_HSE06_MHz": [-38.0, 6.31, 3.5], "axis_of_b_in_HSE06": "0.97 0.13 0.19", "quadrupole_coupling_eQVzz/h_MHz": {"HSE06": -7.73, "DD-PBE0": -7.7, "r²SCAN": -7.7, "PBEsol": -7.14}, "η_in_HSE06": 0.57}, {"nucleus": "¹⁷⁷Hf", "count": 1, "place_Å": "2.40 -1.96 -1.56", "from_the_nearest_atom_with_the_most_spin_Å": 2.91, "neighbours": "7 O at 2.08 to 2.20 Å", "spin_on_each_atom": {"HSE06": 0.01, "DD-PBE0": 0.01, "r²SCAN": 0.011, "PBEsol": 0.013}, "spin_in_its_sphere_in_HSE06": {"s": 0.001, "p": 0.001, "d": 0.008}, "isotropic_a_MHz": {"HSE06": 19.6, "DD-PBE0": 19.9, "r²SCAN": 19.8, "PBEsol": 21.8}, "axial_b_MHz": {"HSE06": 2.09, "DD-PBE0": 2.13, "r²SCAN": 2.0, "PBEsol": 2.44}, "principal_values_in_HSE06_MHz": [23.8, 17.6, 17.4], "axis_of_b_in_HSE06": "0.74 -0.65 -0.17"}, {"nucleus": "¹⁷O", "count": 1, "place_Å": "3.04 -0.44 -0.18", "from_the_nearest_atom_with_the_most_spin_Å": 2.56, "neighbours": "4 Hf at 2.12 to 2.28 Å", "spin_on_each_atom": {"HSE06": 0.021, "DD-PBE0": 0.021, "r²SCAN": 0.021, "PBEsol": 0.022}, "spin_in_its_sphere_in_HSE06": {"s": 0.001, "p": 0.01}, "isotropic_a_MHz": {"HSE06": -9.38, "DD-PBE0": -9.27, "r²SCAN": -11.3, "PBEsol": -7.71}, "core's_part_of_a_in_HSE06_MHz": 1.68, "axial_b_MHz": {"HSE06": -2.72, "DD-PBE0": -2.73, "r²SCAN": -2.91, "PBEsol": -2.71}, "principal_values_in_HSE06_MHz": [-14.8, -6.74, -6.57], "axis_of_b_in_HSE06": "0.86 0.26 -0.44", "quadrupole_coupling_eQVzz/h_MHz": {"HSE06": -1.12, "DD-PBE0": -1.11, "r²SCAN": -1.07, "PBEsol": -1.03}, "η_in_HSE06": 0.59}], "agreement_between_methods": {"about": "Each is against HSE06. The overlap is 1 − Σ|s − s′|/Σ(|s| + |s′|) over all atoms, and is 1 where their spins are the same. The counts and the mean are over the shells above that have a principal value of 5 MHz or more in HSE06, and the mean is of the changes' sizes, in the principal value whose axis lies nearest to that of HSE06's largest. DD-PBE0 has nearly HSE06's share of exact exchange in this host, so their agreement is little test.", "DD-PBE0": {"overlap_of_the_atoms'_spins": 1.0, "shells_with_the_same_sign_of_a": "8 of 8", "same_strongest_shell": true, "mean_change_in_the_largest_principal_value_percent": 1}, "r²SCAN": {"overlap_of_the_atoms'_spins": 0.99, "shells_with_the_same_sign_of_a": "8 of 8", "same_strongest_shell": true, "mean_change_in_the_largest_principal_value_percent": 11}, "PBEsol": {"overlap_of_the_atoms'_spins": 0.95, "shells_with_the_same_sign_of_a": "8 of 8", "same_strongest_shell": true, "mean_change_in_the_largest_principal_value_percent": 15}}, "host_crystal": {"space_group": "P2_1/c", "primitive_cell_Å": ["5.1136 0.0000 -0.0068", "0.0000 5.1816 0.0000", "-0.8647 0.0000 5.2237"], "supercell_matrix": [[-1, 2, -1], [1, 2, 1], [2, -1, -1]], "nearest_image_Å": 12.4}, "run_times": ["a rough start in PBEsol or PBEsol+U, an HSE06 relaxation, and the couplings in HSE06 and then in the three other methods, in VASP (144 atoms): 7,800 s on 16 vCPUs (AMD EPYC)."]}